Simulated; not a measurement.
{"material": "amorphous SiO₂/largely crystalline HfO₂ with an oxide layer of 50% Mo and 50% Y", "family": "dipole layers between amorphous silica and largely crystalline hafnia", "design": {"dopant": "Y", "codopant": "Mo", "share": 50}, "added_cations_1e14_per_cm2": {"Mo": 3.63, "Y": 3.63}, "method": "Learned potentials made this structure. NEP89 quenched the two films, and PET-MAD relaxed them, and then, with every mass set to 25 u, melted the middle of the stack at 5000 K, held it at 3200 K for 4.5 ps, cooled it to 1400 K in 9 ps and then to 100 K, and relaxed it. r²SCAN at 500 eV (PAW, Γ point, dipole correction) then relaxed it for up to 12 steps, towards 0.12 eV/Å. Atoms tagged 0 stayed where the potentials put them, and those tagged 2 moved as one body. The undoped stacks' and crystalline oxides' values were calculated beforehand in the DFT code, with the same PAW files. A threshold shift is the vacuum step of a blank, which is the same stack with a layer of HfO₂, less this stack's.", "check_against_measurements": "This method missed its check: for six elements, differences between mean shifts were 0.32 V off, where 0.25 was allowed and predicting no change gives 0.44. That supports a large change's direction, and not its size. The other quantities are unchecked. No measured shift was compared for Mo. Measured with Y alone, in other stacks: −0.14 V for 0.1 nm of its oxide, and −0.22 V for 0.7 nm (Zheng et al., IEEE Transactions on Electron Devices, 2022).", "limits": "There is no silicon channel, gate metal or fixed charge, and the layer was put at the interface by hand. The potentials have no explicit long-range electrostatics. PET-MAD's energies favour large dipoles more than r²SCAN's do, so it probably exaggerates differences between layers. The slab's free faces can set its gap. The melt's height is fixed by an assumed volume for each oxide, which the added thickness mostly repeats.", "note": "This is one small glass. Its step scatters from glass to glass by 0.6 to 1.2 V, depending on the layer, so only the mean of many is a prediction. A state's shares are as the DFT code divides it among the atoms, and another division would give other shares.", "zero_of_the_shifts": "The blank only adds HfO₂ to HfO₂, which should shift nothing, yet its vacuum step lies 0.26 ± 0.05 V from that of the stack with no layer, for an unknown cause. So the zero of these shifts is unsure by about that much, and those from the blank were mostly more negative than the measured ones. This layer's mean shift is negative from the blank and positive from the stack with no layer, so the calculation doesn't show which way it moves a threshold.", "threshold_shift_of_all_cells_V": {"mean": -0.226, "standard_error": 0.074, "cells": 128, "mean_from_the_stack_with_no_layer": 0.039}, "r2SCAN": {"vacuum_step_hafnia_less_silica_eV": -1.674, "slab_gap_eV": 2.79, "highest_filled_state_shares": {"O": 0.95, "Si": 0.03, "Hf": 0.0, "Mo": 0.0, "Y": 0.02}, "lowest_empty_state_shares": {"O": 0.36, "Si": 0.01, "Hf": 0.03, "Mo": 0.59, "Y": 0.0}, "threshold_shift_V": 0.048, "largest_force_left_eV_per_angstrom": 0.112, "dopants": {"Mo": {"effective_coordination_number": 3.96, "oxygen_bond_angstrom": 1.787, "share_of_its_oxygens_on_Si": 0.18, "share_of_its_oxygens_on_Hf": 0.41}, "Y": {"effective_coordination_number": 5.48, "oxygen_bond_angstrom": 2.254, "share_of_its_oxygens_on_Si": 0.3, "share_of_its_oxygens_on_Hf": 0.5}}, "Si_O_Si_bridges": 44, "oxygens_on_one_Si": 8, "O_O_bonds": 0}, "structure_from_the_learned_potentials": {"cell_angstrom": [10.5, 10.5, 30.0], "elements": "O Si O O O O O O O O O O O Si Si Si O O Si Si O O O O Si Si O Si Si O Si O Si O O O O Si O Si Si O O O Si O O O O O Si O O O O O O O Si O Si O Si O O Si Si Si Si O O O O Hf O O O Hf O O O Hf O O Hf O O Hf Hf O O Hf O O O O Hf O O O O Hf Hf O Hf O Hf Hf O Hf O O O Hf O O Hf O O Hf O O O Hf Hf O Hf O O O O Hf Hf O O Hf O O O O O Hf O O O Mo O O Mo Mo O O O O O O Mo O O O O Y Y Y O O O O Y O", "tags": "10011000111011110011001000001110011011000111110101101001111000011100110012112122211122112221111112212122222121121222112122112111221221122111222111111111111111111111111111", "positions_angstrom": [[8.28, 0.168, 11.19], [8.002, 7.991, 6.084], [7.133, 3.147, 7.455], [7.899, 6.581, 9.495], [1.027, 4.968, 10.308], [8.863, 3.274, 5.547], [6.727, 7.056, 5.697], [1.797, 2.548, 8.534], [8.888, 4.114, 10.928], [9.248, 1.262, 16.065], [4.201, 8.44, 12.696], [3.029, 1.208, 6.62], [10.31, 8.779, 14.424], [6.77, 0.675, 10.967], [9.76, 4.845, 13.839], [3.052, 8.018, 11.677], [7.755, 9.486, 5.422], [6.931, 1.698, 5.198], [4.949, 4.761, 11.413], [6.712, 1.82, 13.745], [6.109, 5.636, 7.83], [7.339, 0.576, 7.558], [0.337, 2.516, 10.642], [2.779, 5.827, 8.436], [5.842, 5.8, 6.243], [6.678, 1.872, 8.325], [9.803, 2.257, 8.003], [6.895, 0.259, 6.0], [4.695, 9.158, 9.555], [0.23, 4.134, 12.747], [0.018, 4.003, 11.138], [10.271, 7.116, 8.215], [10.006, 3.238, 6.684], [1.596, 8.159, 12.388], [4.403, 5.149, 12.86], [5.298, 10.439, 6.002], [5.678, 5.883, 10.537], [7.815, 3.9, 12.143], [10.113, 4.796, 7.13], [2.876, 5.554, 6.836], [8.895, 7.682, 8.873], [6.959, 1.909, 9.906], [8.274, 5.077, 13.202], [5.758, 10.109, 10.33], [9.748, 10.076, 10.765], [0.098, 10.147, 12.167], [8.03, 8.326, 7.668], [2.974, 6.567, 10.983], [1.516, 6.285, 6.251], [5.995, 1.066, 12.398], [0.933, 9.314, 13.316], [4.183, 9.732, 8.167], [6.263, 3.806, 11.719], [0.881, 2.665, 6.035], [4.234, 6.1, 6.112], [9.384, 8.642, 10.09], [5.999, 2.967, 14.666], [3.327, 9.001, 10.393], [2.593, 5.361, 10.0], [3.01, 3.944, 6.642], [10.464, 6.344, 6.791], [6.355, 4.455, 5.428], [4.367, 0.51, 7.205], [3.706, 4.219, 10.46], [0.08, 0.334, 9.557], [6.304, 6.479, 9.208], [2.219, 2.569, 6.954], [7.271, 3.165, 5.842], [0.403, 1.882, 9.164], [5.536, 7.878, 9.084], [9.401, 7.14, 5.785], [5.075, 1.674, 8.108], [0.35, 10.049, 20.373], [9.234, 10.127, 24.374], [0.487, 4.787, 20.944], [2.236, 1.992, 19.178], [5.733, 8.664, 22.981], [9.24, 5.958, 20.665], [2.234, 0.887, 22.794], [2.234, 3.412, 22.982], [7.484, 0.921, 24.75], [2.376, 9.535, 16.609], [3.977, 4.718, 20.934], [9.487, 3.908, 15.149], [7.483, 7.545, 23.27], [3.982, 6.172, 24.742], [3.908, 9.998, 20.889], [3.961, 3.301, 19.416], [2.234, 10.129, 24.375], [3.985, 8.979, 24.802], [9.232, 0.881, 22.791], [5.738, 0.59, 20.594], [5.816, 1.876, 19.033], [4.031, 0.258, 16.19], [8.017, 2.494, 13.008], [7.651, 10.093, 20.549], [7.493, 3.35, 19.484], [3.984, 0.921, 24.746], [2.234, 8.662, 22.983], [7.458, 2.064, 21.126], [5.734, 6.138, 22.789], [2.248, 5.86, 20.699], [3.983, 2.296, 23.275], [9.233, 3.407, 22.986], [5.734, 4.881, 24.371], [7.48, 3.731, 24.801], [3.982, 7.548, 23.272], [0.527, 3.349, 19.485], [7.482, 8.979, 24.797], [4.001, 8.498, 19.467], [4.038, 2.018, 21.044], [0.485, 3.728, 24.801], [7.436, 7.245, 21.108], [5.734, 10.13, 24.374], [9.235, 8.658, 22.983], [0.481, 6.169, 24.751], [9.222, 0.783, 20.719], [2.389, 9.764, 18.761], [9.237, 6.131, 22.79], [2.225, 0.634, 20.58], [2.228, 6.136, 22.792], [3.984, 3.731, 24.8], [5.727, 4.378, 19.158], [0.629, 8.383, 19.244], [0.483, 7.542, 23.276], [2.257, 4.463, 19.134], [5.718, 5.834, 20.676], [3.995, 7.268, 21.146], [0.484, 8.978, 24.802], [7.483, 6.172, 24.742], [9.952, 6.455, 16.775], [2.233, 4.88, 24.374], [7.482, 2.294, 23.276], [0.54, 7.312, 21.124], [2.226, 3.764, 15.532], [0.484, 2.293, 23.275], [5.733, 3.413, 22.98], [9.207, 1.943, 19.114], [2.27, 7.228, 19.19], [0.505, 2.026, 21.134], [5.736, 0.887, 22.793], [9.234, 4.879, 24.374], [0.481, 0.919, 24.746], [9.229, 4.492, 19.176], [2.063, 7.465, 15.772], [5.484, 7.552, 16.517], [5.274, 5.833, 16.174], [6.581, 0.57, 14.779], [0.294, 7.416, 15.663], [9.28, 2.846, 16.623], [1.541, 0.977, 16.431], [5.594, 9.754, 19.034], [5.34, 8.381, 15.017], [4.1, 2.8, 17.085], [7.115, 7.985, 17.003], [3.99, 8.317, 17.313], [2.773, 2.139, 15.907], [0.323, 3.173, 17.413], [2.139, 9.91, 14.279], [3.526, 1.932, 14.307], [0.027, 6.187, 14.254], [4.465, 10.158, 13.889], [7.365, 8.383, 19.215], [4.389, 4.411, 14.751], [9.356, 7.44, 19.21], [0.476, 8.842, 17.178], [5.546, 7.096, 19.065], [7.575, 3.077, 17.29], [5.887, 1.468, 16.749], [7.491, 4.776, 20.939]]}, "structure_after_r2SCAN": {"cell_angstrom": [10.5, 10.5, 30.0], "elements": "O Si O O O O O O O O O O O Si Si Si O O Si Si O O O O Si Si O Si Si O Si O Si O O O O Si O Si Si O O O Si O O O O O Si O O O O O O O Si O Si O Si O O Si Si Si Si O O O O Hf O O O Hf O O O Hf O O Hf O O Hf Hf O O Hf O O O O Hf O O O O Hf Hf O Hf O Hf Hf O Hf O O O Hf O O Hf O O Hf O O O Hf Hf O Hf O O O O Hf Hf O O Hf O O O O O Hf O O O Mo O O Mo Mo O O O O O O Mo O O O O Y Y Y O O O O Y O", "tags": "10011000111011110011001000001110011011000111110101101001111000011100110012112122211122112221111112212122222121121222112122112111221221122111222111111111111111111111111111", "positions_angstrom": [[8.324, 0.138, 11.148], [8.002, 7.991, 6.084], [7.133, 3.147, 7.455], [7.899, 6.588, 9.504], [1.037, 4.939, 10.254], [8.863, 3.274, 5.547], [6.727, 7.056, 5.697], [1.797, 2.548, 8.534], [8.891, 4.149, 10.827], [9.473, 1.219, 15.927], [4.231, 8.365, 12.658], [3.029, 1.208, 6.62], [10.409, 8.785, 14.367], [6.823, 0.645, 10.915], [9.714, 4.842, 13.768], [3.074, 7.965, 11.642], [7.755, 9.486, 5.422], [6.931, 1.698, 5.198], [4.954, 4.722, 11.38], [6.848, 1.804, 13.656], [6.109, 5.636, 7.83], [7.339, 0.576, 7.558], [0.312, 2.495, 10.625], [2.779, 5.827, 8.436], [5.842, 5.8, 6.243], [6.678, 1.872, 8.325], [9.803, 2.257, 8.003], [6.895, 0.259, 6.0], [4.709, 9.142, 9.54], [0.199, 4.148, 12.682], [0.009, 4.001, 11.078], [10.271, 7.116, 8.215], [10.006, 3.238, 6.684], [1.612, 8.11, 12.328], [4.452, 5.117, 12.835], [5.298, 10.439, 6.002], [5.669, 5.863, 10.516], [7.824, 3.891, 12.036], [10.113, 4.796, 7.13], [2.876, 5.554, 6.836], [8.895, 7.682, 8.873], [6.997, 1.897, 9.89], [8.227, 5.055, 13.126], [5.781, 10.088, 10.313], [9.793, 10.062, 10.722], [0.166, 10.15, 12.1], [8.03, 8.326, 7.668], [2.996, 6.521, 10.955], [1.516, 6.285, 6.251], [6.073, 1.04, 12.344], [0.978, 9.292, 13.233], [4.183, 9.732, 8.167], [6.273, 3.764, 11.632], [0.881, 2.665, 6.035], [4.234, 6.1, 6.112], [9.413, 8.621, 10.087], [6.088, 2.936, 14.531], [3.347, 8.979, 10.384], [2.604, 5.32, 9.978], [3.01, 3.944, 6.642], [10.464, 6.344, 6.791], [6.355, 4.455, 5.428], [4.367, 0.51, 7.205], [3.707, 4.175, 10.438], [0.114, 0.312, 9.51], [6.309, 6.471, 9.204], [2.219, 2.569, 6.954], [7.271, 3.165, 5.842], [0.407, 1.869, 9.147], [5.546, 7.868, 9.068], [9.401, 7.14, 5.785], [5.075, 1.674, 8.108], [0.561, 10.26, 20.08], [9.484, 10.33, 24.04], [0.738, 5.007, 20.591], [2.498, 2.185, 18.871], [5.984, 8.867, 22.646], [9.474, 6.128, 20.339], [2.484, 1.09, 22.46], [2.485, 3.615, 22.648], [7.734, 1.124, 24.416], [2.522, 9.598, 16.275], [4.235, 4.921, 20.61], [9.517, 3.883, 15.06], [7.733, 7.748, 22.936], [4.232, 6.374, 24.408], [4.187, 10.2, 20.554], [4.215, 3.495, 19.1], [2.484, 10.332, 24.041], [4.235, 9.182, 24.468], [9.482, 1.084, 22.457], [5.969, 0.792, 20.297], [5.997, 2.13, 18.819], [4.17, 0.333, 15.937], [8.107, 2.477, 12.858], [7.875, 10.325, 20.228], [7.684, 3.563, 19.158], [4.234, 1.124, 24.411], [2.484, 8.865, 22.649], [7.738, 2.292, 20.798], [5.985, 6.341, 22.455], [2.507, 6.056, 20.372], [4.234, 2.499, 22.941], [9.484, 3.61, 22.652], [5.984, 5.083, 24.037], [7.731, 3.934, 24.466], [4.232, 7.75, 22.938], [0.81, 3.562, 19.134], [7.733, 9.182, 24.463], [4.235, 8.718, 19.114], [4.258, 2.217, 20.748], [0.735, 3.931, 24.466], [7.652, 7.463, 20.777], [5.985, 10.333, 24.04], [9.486, 8.861, 22.648], [0.731, 6.372, 24.416], [9.463, 1.011, 20.383], [2.592, 9.942, 18.51], [9.487, 6.334, 22.455], [2.467, 0.822, 20.255], [2.478, 6.338, 22.458], [4.235, 3.933, 24.466], [5.957, 4.633, 18.809], [0.875, 8.571, 18.992], [0.734, 7.745, 22.942], [2.518, 4.67, 18.8], [5.958, 6.071, 20.334], [4.271, 7.481, 20.797], [0.735, 9.181, 24.468], [7.733, 6.375, 24.408], [10.344, 6.384, 16.776], [2.484, 5.082, 24.039], [7.733, 2.497, 22.942], [0.803, 7.51, 20.815], [2.477, 3.835, 15.273], [0.734, 2.496, 22.94], [5.984, 3.616, 22.646], [9.429, 2.085, 18.697], [2.526, 7.425, 18.886], [0.726, 2.244, 20.785], [5.987, 1.09, 22.459], [9.484, 5.082, 24.04], [0.732, 1.122, 24.412], [9.454, 4.632, 18.871], [2.232, 7.433, 15.506], [5.786, 7.714, 16.332], [5.696, 5.982, 16.015], [6.807, 0.569, 14.693], [0.474, 7.36, 15.542], [9.47, 2.782, 16.532], [1.706, 1.03, 16.167], [5.838, 10.042, 18.604], [5.607, 8.491, 14.811], [4.323, 2.879, 16.795], [7.426, 8.236, 16.725], [4.179, 8.438, 16.998], [2.951, 2.178, 15.618], [0.596, 3.249, 17.121], [2.246, 9.889, 14.125], [3.565, 1.857, 14.002], [-0.07, 6.216, 14.163], [4.602, 10.176, 13.675], [7.646, 8.621, 18.907], [4.657, 4.525, 14.771], [9.59, 7.626, 18.94], [0.687, 8.896, 16.945], [5.814, 7.355, 18.689], [7.715, 3.077, 17.053], [6.029, 1.41, 16.625], [7.71, 4.999, 20.61]]}, "run_times": ["melt and quench of 2 cells with the learned potential PET-MAD, 64 runs (170 atoms): 2,051 to 5,493 s each on 4 vCPUs (AMD EPYC, Intel Xeon).", "r²SCAN relaxation, 128 runs (170 atoms): 131 to 1,350 s each on 16 vCPUs (AMD EPYC, Intel Xeon).", "HSE06 single point, 4 runs (170 atoms): 487 to 845 s each on 16 vCPUs (AMD EPYC, Intel Xeon)."]}